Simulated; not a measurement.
{"formula": "KPb2UCl8", "space_group": "P2/m", "property": "band gap", "method": {"name": "HSE06, without phonons or spin–orbit coupling", "program": "dft", "known_error": "We have no test on such magnets, and in our tests on four magnetic dioxides of actinides HSE06 missed the measured gap by 0.3 eV on average."}, "notes": ["The least direct gap is taken within one spin.", "Spin–orbit coupling, which is left out, may narrow this gap.", "In our tests on 186 insulators with lead, it took 0.3 eV off the gap in the median, and up to 1.4.", "Coordinates of k are in the reciprocal axes of the conventional cell.", "The remaining notes are on the crystal's structure and ground state.", "The ground state's moments on uranium are the spins alone, without the orbital moments that spin–orbit coupling brings. The real moments on uranium, and their order, may be quite different, or they may vanish.", "r²SCAN+U can choose the wrong magnetic order, or give one to a crystal that really has none."], "caution": "Some of these results are doubtful; see the notes after them.", "values": {"band_gap_eV": 2.12, "gap_type": "indirect, but nearly direct", "valence_top_at": "Γ", "conduction_bottom_at": "zone-boundary point k = (0.5, 0, 0)", "least_direct_gap_eV": 2.15, "least_direct_gap_at": "zone-boundary point k = (0.5, 0, 0)", "band_gap_with_spin_orbit_eV": null, "sizes_of_the_largest_moments_within_atomic_spheres_μB": {"U": 2.72}}, "structure": {"cell": {"a": 6.587, "b": 8.924, "c": 6.802, "beta": 90.54}, "sites": [["K", "1a", 0, 0, 0], ["Pb", "2l", 0.5, 0.2442, 0.5], ["U", "1b", 0, 0.5, 0], ["Cl", "2m", 0.2708, 0, 0.6365], ["Cl", "2n", 0.2463, 0.5, 0.667], ["Cl", "4o", 0.2414, 0.2736, 0.1539]], "relaxed_in": "r²SCAN+U (U = 1 eV on uranium)", "starting_structure": "a calculated one from the Alexandria database"}, "ground_state": {"method": "r²SCAN+U", "program": "dft", "energy_above_hull_meV_per_atom": 56, "band_gap_eV": 1.59, "band_gap_with_spin_orbit_eV": 0.81, "magnetic_order": "ferromagnetic", "kind_of_order_is_decided_in_this_method": false}, "notes_on_the_results": {"notes": ["Both edges belong to the majority spin.", "HSE06's state is the lower of two that were found with the d or f orbitals filled differently, by 6 meV per atom.", "HSE06 with spin–orbit coupling isn't set up here for magnets. The change that the coupling makes in r²SCAN+U would leave a gap of 1.34 eV, but what it does to this partly filled shell there needn't hold in HSE06.", "The remaining notes are on the crystal's structure and ground state.", "The magnetic order is undecided, since the lowest states are too close to rank with confidence."]}, "run_times": {"this_property": ["HSE06 single point with band energies, 2 runs (12 atoms, 24 k-points, bands at 6 k-points, spin-polarised): 2.9 to 9.4 min each on 16 vCPUs.", "PBEsol+U single point, 2 runs (12 atoms, 8 k-points, spin-polarised): 19 to 58 s each on 4 vCPUs (Intel Xeon).", "PBEsol+U search for the lowest filling of the orbitals (12 atoms, 8 k-points, spin-polarised, light settings): 59 s on 4 vCPUs (Intel Xeon).", "Together these used 3.4 vCPU-hours."]}}